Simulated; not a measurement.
{"formula": "RbTiSbO4", "space_group": "P2_1/m", "property": "band gap", "method": {"name": "HSE06, without phonons or spin–orbit coupling, but for the values that name the coupling", "program": "dft"}, "notes": ["HSE06's band edges were sought on its k-mesh, at points where the ground state's bands lie at or near their edges, and where its own levels pointed to a narrower gap. So a place that symmetry doesn't fix is usually taken from those bands, and is only rough.", "The change that spin–orbit coupling makes to the gap is from HSE06 made self-consistent with it.", "Coordinates of k are in the reciprocal axes of the conventional cell."], "structure": {"cell": {"a": 6.728, "b": 5.995, "c": 7.174, "beta": 113.2}, "sites": [["Rb", "2e", 0.18, 0.25, 0.4716], ["Ti", "2e", 0.5849, 0.25, 0.2733], ["Sb", "2e", 0.7862, 0.25, 0.857], ["O", "2e", 0.7527, 0.25, 0.1299], ["O", "2e", 0.774, 0.25, 0.5287], ["O", "4f", 0.4215, 0.5046, 0.2397]], "relaxed_in": "r²SCAN", "starting_structure": "a calculated one from the Alexandria database"}, "values": {"band_gap_eV": 4.16, "gap_type": "indirect", "valence_top_at": "zone-boundary point k = (0.5, 0, 0)", "conduction_bottom_at": "near k = (0, 0.2, 0.5)", "least_direct_gap_eV": 4.38, "least_direct_gap_at": "near k = (0.45, 0.27, 0.01)", "band_gap_with_spin_orbit_eV": 4.15, "least_direct_gap_with_spin_orbit_eV": 4.37}, "ground_state": {"method": "r²SCAN", "program": "dft", "energy_above_hull_meV_per_atom": 50, "band_gap_eV": 3.4, "band_gap_with_spin_orbit_eV": 3.39, "magnetic_order": "none"}, "notes_on_the_results": {"on_the_method": {"known_error": "In our tests on 35 oxides of early transition metals to which it gave over 4 eV, HSE06's gap was always wider than the measured one, mostly an edge of absorption, by 1.0 eV on average."}}, "run_times": {"this_property": ["HSE06 single point with band energies, 2 runs (14 atoms): 18 s (24 k-points, bands at 6 k-points) and 20 s (20 k-points, bands at 3 k-points) on 16 vCPUs (Intel Xeon).", "HSE06+SOC single point with band energies (14 atoms, 20 k-points, bands at 3 k-points): 60 s on 16 vCPUs (AMD EPYC).", "Together these used 26 vCPU-minutes."]}}